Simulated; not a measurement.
{"formula": "Ge2Se3", "space_group": "R-3m", "property": "lattice thermal conductivity", "of": {"temperature_K": 300}, "method": {"name": "the phonons' Boltzmann equation with three-phonon, four-phonon and isotope scattering but none by electrons, and wave-like tunnelling between branches, on forces from r²SCAN+rVV10", "program": "The DFT code, phono3py 4.13 and FourPhonon 1.3, with our own scripts for the force constants", "known_error": "In our test on six metals, against the lattice's part in published calculations that have the electrons' scattering, three came within 15% and three were about 2 to 4 times too high, and four carbides and nitrides that we checked for their high values were 4 to 9 times too high."}, "notes": ["The conductivity is a mean over directions, for the perfect lattice as it is at 0 K, whether or not that survives to this temperature.", "The force constants were fitted to the forces in 114 randomly displaced supercells, without the long-range forces of Born charges, which need a gap.", "Across weak bonds the value is the least sure: in three layered crystals, other random supercells moved it by 11 to 24%, and the ratio of the best direction to the worst by up to 37%.", "The strongest bonds set the cubic forces' share, which says little of a loosely held atom.", "The carriers' medians are weighted by the heat that each mode carries, and that of the free path needn't be the product of the other two. These medians follow whichever modes still carry the heat, so more scattering can raise them.", "The carriers' speed along a direction is only its part that way, and the figures that name no direction are of the mean.", "Branches are counted from the lowest at each wavevector.", "The phonons' mesh has 2,601 wavevectors, and a listed mode's share of the heat is that of all its equivalent wavevectors together. The modes nearest Γ also stand for the longer waves that the mesh misses, so their shares, and those of the lowest frequencies, depend on the mesh.", "Tunnelling between branches is in the conductivity, and is left out of the shares of the heat and of the medians.", "The grains' walls are taken to scatter every phonon. The values by axis within one grain have the bulk crystal's tunnelling.", "An element's sites are numbered in the order in which the structure lists them.", "The heat capacity and the diffusivity too are the vibrations' alone.", "The supercells' electrons are smeared by 0.2 eV, which weakens any anomaly that comes from the Fermi surface.", "Wavevectors q are in the reciprocal axes of the conventional cell."], "values": {"conductivity_W_per_m_K": 2.9, "conductivity_by_axis_W_per_m_K": {"a": 3.9, "b": 3.9, "c": 0.79}, "isotopically_pure_conductivity_W_per_m_K": 2.9, "conductivity_in_100_nm_grains_W_per_m_K": 2.3, "conductivity_by_axis_within_one_100_nm_grain_W_per_m_K": {"a": 3.3, "b": 3.3, "c": 0.47}, "frequency_below_which_heat_is_carried_in_100_nm_grains_cm-1": {"50%": 64, "90%": 124}, "percent_of_heat_by_the_lowest_three_branches_in_100_nm_grains": 63, "lattice_thermal_diffusivity_mm2_per_s": 1.6, "isochoric_heat_capacity_MJ_per_m3_K": 1.8, "heat_carriers": {"median_free_path_nm": 9.4, "median_speed_km_per_s": 2.0, "median_lifetime_ps": 4.5, "percent_of_heat_capacity_that_carries_half_the_heat": 3.4}, "heat_carriers_along_the_best_direction": {"median_speed_km_per_s": 1.7, "median_lifetime_ps": 4.2, "percent_of_heat_capacity_that_carries_half_the_heat": 2.6}, "heat_carriers_along_the_worst_direction": {"median_speed_km_per_s": 1.5, "median_lifetime_ps": 27, "percent_of_heat_capacity_that_carries_half_the_heat": 0.07}, "frequency_below_which_heat_is_carried_cm-1": {"50%": 53, "90%": 116}, "percent_of_heat_by_frequency_cm-1": {"0 to 20": 12, "20 to 40": 23, "40 to 60": 20, "60 to 80": 13, "80 to 100": 15, "100 to 120": 8, "120 to 140": 2, "140 to 160": 2, "160 to 180": 2, "over 180": 3}, "percent_of_heat_by_branch": {"1": 15, "2": 24, "3": 30, "4": 7, "5": 7, "6": 8, "7 to 15": 9}, "modes_that_carry_the_most_heat": [{"branch": 3, "at": "q = (1/17, 0, 1/3)", "equivalent_wavevectors": 6, "frequency_cm-1": 25, "speed_km_per_s": 3.9, "lifetime_ps": 37, "percent_of_heat": 3.1}, {"branch": 3, "at": "q = (1/17, 0, 0)", "equivalent_wavevectors": 6, "frequency_cm-1": 25, "speed_km_per_s": 4.1, "lifetime_ps": 26, "percent_of_heat": 3.0}, {"branch": 3, "at": "q = (0, 0, 1/3)", "equivalent_wavevectors": 2, "frequency_cm-1": 11, "speed_km_per_s": 2.7, "lifetime_ps": 280, "percent_of_heat": 2.9}, {"branch": 2, "at": "q = (0, 1/17, 1/3)", "equivalent_wavevectors": 6, "frequency_cm-1": 13, "speed_km_per_s": 2.2, "lifetime_ps": 67, "percent_of_heat": 1.7}, {"branch": 2, "at": "q = (1/17, 0, 0)", "equivalent_wavevectors": 6, "frequency_cm-1": 14, "speed_km_per_s": 2.3, "lifetime_ps": 42, "percent_of_heat": 1.6}, {"branch": 3, "at": "q = (0, 1/17, 1/3)", "equivalent_wavevectors": 6, "frequency_cm-1": 28, "speed_km_per_s": 4.0, "lifetime_ps": 16, "percent_of_heat": 1.4}, {"branch": 3, "at": "q = (1/17, 1/17, 1/3)", "equivalent_wavevectors": 12, "frequency_cm-1": 44, "speed_km_per_s": 3.7, "lifetime_ps": 11, "percent_of_heat": 1.4}, {"branch": 3, "at": "q = (1/17, 0, 2/3)", "equivalent_wavevectors": 6, "frequency_cm-1": 28, "speed_km_per_s": 3.1, "lifetime_ps": 25, "percent_of_heat": 1.0}], "heat_capacity_weighted_anharmonic_linewidth_percent_of_frequency": 2.5, "cubic_forces_at_classical_thermal_displacements_percent_of_harmonic": 20, "four_phonon_percent_of_heat_carrying_phonons_scattering": 6, "tunnelling_percent_of_conductivity": 4}, "structure": {"cell": {"a": 3.715, "c": 27.766}, "sites": [["Ge", "6c", 0, 0, 0.3951], ["Se", "3a", 0, 0, 0], ["Se", "6c", 0, 0, 0.2208]], "relaxed_in": "r²SCAN+rVV10", "starting_structure": "a calculated one from the Alexandria database"}, "ground_state": {"method": "r²SCAN+rVV10", "program": "dft", "energy_above_hull_meV_per_atom": 75, "magnetic_order": "none"}, "notes_on_the_results": {"notes": ["In r²SCAN+rVV10 the crystal has no gap, or one of under 0.1 eV. Heat that electrons carry, which is most of a good metal's, is left out, and so is their scattering of phonons. In our test, InAs, InSb and black phosphorus, whose calculated gaps are under 0.1 eV, came within 13% of their measured conductivities. Cu, TiC and θ-TaN came within 15% of the lattice's part in published calculations that have that scattering, but W was 4 times as high. Al was about 2 to 3.5 times as high as published even without it. TiN, HfN, TaC and NbC, which were checked for their high values, were 4 to 9 times as high as published lattice parts.", "The conductivity would be 8% higher without four-phonon scattering, and 8% lower in the relaxation-time approximation.", "Our own correction for the longest sound waves, which phono3py's mesh samples poorly, gives 6% of the conductivity.", "Tunnelling isn't calculated again for the mean values without four-phonon scattering, with one isotope of each element and in grains, but is held at 0.13 W/(m K).", "By the fitted force constants, the lowest optical mode at Γ is 46 cm⁻¹, moving the atoms mostly perpendicular to c, with 52% of its kinetic energy on Se (52% on Se2) and 48% on Ge; and the lowest mode of the waves that double the cell, at q = (0, 0, 3/2), is 18 cm⁻¹, moving the atoms mostly perpendicular to c, with 60% of its kinetic energy on Se (39% on Se2 and 21% on Se1) and 40% on Ge. Under 40 cm⁻¹ the fit can be off by tens of cm⁻¹, and can hide a weak instability.", "A separate calculation of its harmonic spectrum, by frozen waves, found no imaginary mode at its own wavevectors."]}, "run_times": {"this_property": ["Drawing of randomly displaced supercells: 1 s on 4 vCPUs (AMD EPYC).", "r²SCAN+rVV10 single point, 118 runs: from 12 s (20 atoms, 48 k-points) to 64 s (30 atoms, 80 k-points) on 16 vCPUs (AMD EPYC), summing to 48 min.", "phono3py and FourPhonon, phonon Boltzmann transport with three-phonon scattering and randomly sampled four-phonon processes, after a fit of force constants to given forces (5 atoms, 2,601 three-phonon q-points): 4.4 min on 16 vCPUs (Intel Xeon).", "Together these used 14 vCPU-hours."]}}